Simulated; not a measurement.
{"property": "adsorption energy", "adsorbate": "NH3", "adsorbate_name": "ammonia", "adsorbate_formula": "H3N", "surface": "W(110), with half a layer of O in threefold hollows (2×1)", "series": ["Adsorption of the hydrides of C, N, O and F on W(110), with half a layer of O in threefold hollows (2×1), changing the element", "Adsorption of the hydrides of group 15 on W(110), with half a layer of O in threefold hollows (2×1), changing the element", "Adsorption of ammonia and the methylamines on W(110), with half a layer of O in threefold hollows (2×1), changing the number of methyl groups", "Adsorption of ammonia and the primary amines, RNH2, on W(110), with half a layer of O in threefold hollows (2×1), changing the group R", "Adsorption of NHx on W(110), with half a layer of O in threefold hollows (2×1), changing the number of H", "Adsorption of NH3 on metals with adsorbed O, changing the metal, with its usual cover of O"], "definition": "The energy of the slab with one adsorbate, less those of the relaxed clean slab and the free adsorbate, so that a negative one means binding. It has no zero-point, thermal or spin–orbit term.", "method": "Plane-wave PAW DFT, with a dipole correction and Gaussian smearing of 0.2 eV, extrapolated to none. r²SCAN+rVV10 relaxed the slabs at a cutoff of 570 eV with a Γ-centred 3×3 mesh. rev-vdW-DF2, vdW-DF2 and RPBE each relaxed the lowest structure and its references again, with no search of its own (so a looser form may be lower in it) and with the slab scaled to its own lattice, at 510 eV (570 for vdW-DF2). The free adsorbate is in a box, at Γ with 0.01 eV of smearing. The DFT code's cutoffs are the middle of a smooth edge, and its single points have its search for lower electronic states. The slab's runs have no spin.", "slab": "The slab was cut from the bulk crystal, with 4 atomic layers. The lowest 2 are held at the bulk's places. Its cell has 64 W and 8 O, and one adsorbate on one side, which is 0.88 per nm².", "search": "The learned potential PET-MAD with D3 and another learned potential proposed poses from 208 starts and 48 further moves. DFT took a few steps in 10 trials, and went on to relax 5. The search was for the whole molecule, and didn't look for its reactions, whose products may lie much lower. Starts were put in contact, so a barrier may lie between the gas and a structure here.", "known_errors": "This sort of face wasn't checked against measurements. On others r²SCAN+rVV10 mostly bound small adsorbates too strongly, with mean errors of 23% for atoms, radicals and CO on bare metals, 31% for other molecules there and 41% on bare conducting compounds. Against the RPA on its own structures, on Cu, Ru, Mo and TiN, r²SCAN+rVV10 bound molecules more strongly by 0.42 eV on average (44%, in 38 cases), and atoms and radicals by 0.45 eV (12%, in 17). rev-vdW-DF2 did so by 21% and 13%. In 70 random cases, two searches that were at least as thorough as this one differed by over 0.05 eV in five (by up to 1.2 eV, or about 50%), and in a sixth only one of them found a minimum with the molecule whole. So a lower structure is missed in a few per cent or more. In 25 cases, 1.3 to 2 times the area moved the energy by 0.02 eV on average (1%), and 0.19 at most. On ten metallic faces two more held layers moved CO's and O's energies by 0.06 eV on average (2%), and by 0.13 at most.", "adsorption_energy_eV": {"r²SCAN+rVV10": -1.2, "rev-vdW-DF2": -1.1, "vdW-DF2": -0.87, "RPBE": -0.57}, "agreement": "The 4 functionals agree on the sign. They span 0.63 eV, or 52% of r²SCAN+rVV10's value.", "log10_of_the_desorption_rate_per_s": {"about": "Only an estimate, which takes the binding energy for the barrier. Its prefactor of 1e15 per second is assumed, and could be off by two or three powers of ten. Each 0.1 eV of error in the energy is about another, and r²SCAN+rVV10 mostly binds too strongly, so the true rate is probably higher, and may lie outside the range. A reaction may come first.", "150 °C": {"r²SCAN+rVV10": 1, "range_over_the_functionals": [1, 8]}, "300 °C": {"r²SCAN+rVV10": 4, "range_over_the_functionals": [4, 10]}}, "in_r²SCAN+rVV10": {"geometry": {"about": "A bond here is a distance within 0.4 Å of the sum of two covalent radii, or 0.3 Å with H.", "binding": "Its N is bonded to 1 W of the surface.", "bonds_to_the_surface": {"adsorbate N (which had bonds to 3 H) to surface W (which had 1 O among its neighbours)": {"ang": [2.29], "bond_index_ICOBI": [0.37]}}, "height_of_its_lowest_N_over_the_outermost_O_ang": 1.19, "its_most_changed_bonds_free_and_adsorbed_ang": {"N–H": [[1.013, 1.019], [1.013, 1.017], [1.013, 1.016]]}, "angles_free_and_adsorbed_deg": {"at its bonded N": [[106.4, 106.5, 106.5], [106.8, 108.7, 109.0]]}, "largest_move_in_the_slab_but_for_H_ang": {"W": 0.15}, "shortest_distance_to_its_periodic_images_ang": 9.3}, "parts_of_the_energy_eV": {"straining_the_slab": 0.26, "straining_the_adsorbate": 0.01, "joining_the_two_in_those_shapes": -1.47}, "rVV10's_term_within_the_whole_eV": -0.19, "bader_charges_e": {"net_on_the_adsorbate's_atoms": 0.13, "at_its_closest_bonds_before_and_after": {"adsorbate N (which had bonds to 3 H)": [-1.05, -1.12], "surface W (which had 1 O among its neighbours)": [0.38, 0.56]}}, "dipole_of_the_free_adsorbate_debye": 1.5, "work_function_clean_and_covered_eV": [5.13, 4.3], "d_band_centre_of_the_clean_site_from_the_fermi_level_eV": {"W": -0.18}, "vibrations": {"about": "Harmonic and unscaled. The slab is fixed. Modes against the surface are rough, and those under 100 cm⁻¹ aren't listed.", "free_per_cm": [3594, 3594, 3467, 1668, 1667, 1039], "adsorbed_per_cm": [3540, 3513, 3402, 1635, 1628, 1242, 695, 631, 342, 220, 198], "change_of_zero_point_energy_on_adsorption_eV": 0.13}, "structure": {"about": "In Å, from the slab's nearest atom, with z along the outward normal.", "cell_ang": [[10.951, 0.0, 0.0], [-3.65, 10.325, 0.0], [0.0, 0.0, 25.0]], "adsorbate": ["N -0.28 -0.31 2.25", "H -0.31 0.60 2.70", "H -1.08 -0.86 2.55", "H 0.57 -0.77 2.57"], "nearest_atoms_of_the_slab": ["W 0.00 0.00 0.00", "O 1.59 0.95 1.09", "O 2.36 -1.72 1.07", "O -3.06 -1.71 1.07", "W -2.62 -0.07 -0.12", "W -1.69 -2.66 -0.11", "W 0.94 -2.55 -0.16", "O 0.56 3.45 1.05", "W -0.87 2.63 -0.16", "W 2.88 -0.06 -0.10", "O -4.00 0.86 1.05"]}}, "as_the_other_functionals_relaxed_it": {"rev-vdW-DF2": {"lattice_longer_by_percent": 0.3, "bond_from_its_N_to_W_ang": 2.3}, "vdW-DF2": {"lattice_longer_by_percent": 2.7, "bond_from_its_N_to_W_ang": 2.38}, "RPBE": {"lattice_longer_by_percent": 1.1, "bond_from_its_N_to_W_ang": 2.35}}, "orbital_levels_from_the_vacuum_eV": {"about": "An empty level within 1.2 eV of the vacuum is left out.", "r²SCAN+rVV10": {"free_adsorbate": {"highest_filled": -6.49}}}, "runs_below": "They are those on the slab with its adsorbate, and any that ran out of memory. The references' had like inputs, and are left out with their warnings. The first steps were stopped after six on purpose, which the DFT code can call a failure.", "run_times": ["relaxations with a learned potential, and not DFT (76 atoms): 15 s on one shared H100.", "search for poses with the learned potential PET-MAD-S 1.6.0 and D3 (76 atoms): 490 s on 16 vCPUs (AMD EPYC).", "r²SCAN+rVV10 first steps from several poses in the DFT code, 3 runs (76 atoms): 586 to 2,939 s each on 8 vCPUs (AMD EPYC, Intel Xeon).", "r²SCAN+rVV10 relaxation, 4 runs (76 atoms): 346 to 688 s each on 8 vCPUs (AMD EPYC).", "r²SCAN+rVV10 forces at displaced structures, for vibrations, in the DFT code (76 atoms): 2,865 s on 8 vCPUs (AMD EPYC).", "run in the DFT code that needed more memory, 2 runs: 485 to 604 s each on 8 vCPUs (AMD EPYC).", "r²SCAN+rVV10 single point (76 atoms): 319 s on 16 vCPUs (AMD EPYC).", "rev-vdW-DF2 relaxation (76 atoms): 410 s on 8 vCPUs (Intel Xeon).", "rev-vdW-DF2 single point (76 atoms): 93 s on 8 vCPUs (AMD EPYC).", "vdW-DF2 relaxation (76 atoms): 330 s on 8 vCPUs (AMD EPYC).", "vdW-DF2 single point (76 atoms): 219 s on 8 vCPUs (Intel Xeon).", "RPBE relaxation (76 atoms): 284 s on 8 vCPUs (AMD EPYC).", "RPBE single point (76 atoms): 89 s on 8 vCPUs (AMD EPYC)."]}